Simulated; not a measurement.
{"formula": "Be", "space_group": "P6_3/mmc", "property": "the elastic constants, and the bulk, shear and Young's moduli", "method": {"name": "small strains, starting from the crystal as relaxed in rev-vdW-DF2", "program": "VASP 6.6.1", "run_in": "rev-vdW-DF2", "as_run": ["VASP strained the relaxed crystal, in rev-vdW-DF2."], "in_general": "The cell is strained slightly along each independent direction, its atoms are relaxed, and the elastic constants are read from the stresses, in the ground state's own method and magnetic order. The moduli are Hill's means for a dense polycrystal at 0 K. They say how a perfect crystal gives at first, and nothing of when it yields or breaks. Our DFT code, VASP or ABINIT gives the forces and stresses, and our own scripts fit the constants to them. Outside our DFT code they also relax the atoms, and they correct VASP's stress for its cutoff."}, "notes": ["VASP strained the relaxed crystal, in rev-vdW-DF2."], "values": {"bulk_modulus_in_GPa": 122, "shear_modulus_in_GPa": 157, "Young's_modulus_in_GPa": 329}, "structure": {"cell": {"a": 2.262, "c": 3.551}, "sites": [["Be", "2c", "1/3", "2/3", 0.25]], "relaxed_in": "rev-vdW-DF2", "starting_structure": "a measured one from the Crystallography Open Database"}, "notes_on_the_results": {"notes": ["Elastic constants in GPa (atoms relaxed under strains of about 2%, x along a and y in the plane of a and b): C₁₁ = 306, C₁₂ = 25.0, C₁₃ = 13.7, C₃₃ = 382, C₄₄ = 167.", "A polycrystal, by Hill's mean: bulk modulus 122 GPa, shear modulus 157 GPa, Young's modulus 329 GPa, Poisson's ratio 0.05."]}, "run_times": {"this_calculation": ["The learned potential PET-OMat, finite-difference Hessian to precondition DFT's relaxation, 4 runs (2 atoms): 1 to 10 s each on 4 vCPUs (Intel Xeon), summing to 21 s.", "VASP, rev-vdW-DF2 relaxation in a fixed cell for the elastic constants, 4 runs (2 atoms, 29,808 k-points): from 19 s (1 step) to 4.8 min (3 steps) on 16 vCPUs, summing to 9.3 min.", "Together these used 2.5 vCPU-hours."]}}